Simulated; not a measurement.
{"formula": "KLiSnCl6", "space_group": "P-31c", "property": "refractive index and optical absorption", "method": {"name": "r²SCAN+rVV10 by independent particles, moved to HSE06's gap, without excitons, local fields, phonons or spin–orbit coupling", "program": "dft", "known_error": "In our tests on 54 crystals with direct gaps over 1.2 eV, it missed the refractive index measured below the gap by 3% on average, while Abbe numbers were about a quarter too high, and absorption near the edge was often only half the measured."}, "notes": ["The onsets rest on HSE06's gap, which is too narrow in such halides, and leave out excitons, which lower a real edge and so take back part of that error. In our tests on five, that gap lay from 1.5 eV under the measured edge of absorption to 0.3 above it.", "The remaining notes are on the crystal's structure and ground state.", "The gap of a halide in r²SCAN+rVV10 is typically 25 to 35% too narrow, by our tests."], "structure": {"cell": {"a": 6.479, "c": 13.436}, "sites": [["K", "2b", 0, 0, 0], ["Li", "2c", "1/3", "2/3", 0.25], ["Sn", "2d", "2/3", "1/3", 0.25], ["Cl", "12i", 0.0112, 0.3732, 0.6448]], "relaxed_in": "r²SCAN+rVV10", "starting_structure": "a calculated one from the Alexandria database"}, "values": {"refractive_index_at_long_wavelengths": 1.7, "electronic_permittivity": 2.88, "refractive_index_at_589_nm": 1.73, "refractive_index_at_589_nm_by_polarisation": {"across c": 1.73, "along c": 1.72}, "birefringence_at_long_wavelengths": 0.012, "birefringence_at_589_nm": 0.015, "abbe_number": 35, "onset_of_direct_absorption_at_1_per_μm_eV": 4.6, "onset_above_band_gap_eV": 0.09, "onset_of_direct_absorption_at_10_per_μm_eV": 4.74, "direct_absorption_at_589_nm_per_μm": 0, "efficiency_of_an_ideal_solar_cell_0.5_μm_thick_by_direct_absorption_percent": 0.0}, "ground_state": {"method": "r²SCAN+rVV10", "program": "dft", "energy_above_hull_meV_per_atom": 29, "magnetic_order": "none"}, "notes_on_the_results": {"notes": ["Every transition is moved up by 0.88 eV, which makes the least direct gap 4.54 eV, as in HSE06. The band gap in HSE06 is 4.51 eV, and without phonons nothing is absorbed between the two.", "The transition across r²SCAN+rVV10's least direct gap, at Γ, is forbidden or nearly so: its Kane energy 2|p|²/m is under 0.01 eV. The first transition at that point whose mean Kane energy is 1 eV or more lies 0.11 eV higher.", "The polarisations' onsets lie close together: their spread, from where one reaches 1 per μm to where all do, is 0.05 eV.", "Up to 12 eV, the mean ε₂, smoothed by 0.1 eV, has peaks of 1.2 at 5.2 eV, 6.7 at 7.6 eV and 5.4 at 9.4 eV."]}, "run_times": {"this_property": ["HSE06 single point with band energies (18 atoms, 12 k-points, bands at 6 k-points): 29 s on 16 vCPUs (Intel Xeon).", "r²SCAN+rVV10 single point with independent-particle optics (18 atoms, 48 k-points, 156 bands, k·p interpolation between the k-points): 1.8 min on 4 vCPUs (Intel Xeon).", "r²SCAN+rVV10 single point with independent-particle optics (18 atoms, 48 k-points, 1 k-point for the optics, 43 empty bands): 52 s on 4 vCPUs (Intel Xeon).", "Together these used 18 vCPU-minutes."]}}